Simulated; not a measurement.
{"step": "Ta(HI)NI* → TaNI* + HI*", "face": "ε-TaN(10-11)", "about": "Part of a network of reactions for the thermal atomic layer deposition of TaN on itself. The slab was cut from the crystal at rev-vdW-DF2's lattice (a = 5.210, c = 2.913 Å), and is 9.2 Å thick, with its lowest 58% of atoms held and N outermost. In rev-vdW-DF2 it had the lowest surface energy of 12 endings with the film's own formula, of 4 low-index faces that aren't polar, each in its smallest cell. In rev-vdW-DF2's tests of this slab with Cl, CO and an adatom, a finer k-mesh than the energies' moved an energy of adsorption by up to 0.02 eV (0.7%), a wider cell (where the site was the same) by 0.006 eV (0.3%), and more held layers by 0.03 eV (1.1%), where the percentages are of those energies' mean size. Vibrations are taken on a rigid slab, so by the reduced mass the stretch of a bond to one of its N, other than H's, can be a quarter or more too low. The film is taken to be this form of the crystal, though it may grow in another, or be amorphous.", "method": "Plane-wave PAW DFT in our DFT code. rev-vdW-DF2 made the structures and vibrations, from starts that learned potentials proposed, and r²SCAN+rVV10, optB88-vdW and RPBE are single points on those structures. optB88-vdW is close kin to rev-vdW-DF2, so their agreement shows little, and RPBE has no dispersion, so it binds large fragments too weakly. A star marks what is adsorbed. Each fragment is alone in its cell on a clean face, where a film that grows is crowded and rough. Energies are electronic, with no zero-point energy unless they say so. The slab is Ta48N48, with its lowest 56 atoms held, in a cell of 1.12 nm² by 27.5 Å, with a dipole correction. Its k-mesh is 2×2 shifted for structures and 3×3 shifted for energies, which are extrapolated from a Gaussian smearing of 0.2 eV. Each energy had a search for lower electronic states. rev-vdW-DF2's also tested for a magnet, and the other methods have spin only where it found one. Wavenumbers are with the slab held still, so by the reduced mass the stretch of a bond to one of its atoms is too low, by up to about half where that atom is much the lighter. Reactants and products are each at their lowest found, and apart, from runs that aren't among those timed here. Atoms count as bonded within 1.22 times the sum of their covalent radii plus 0.1 Å, and hollows of different stacking aren't told apart.", "search": "The learned potential PET-MAD began 18 scans and 40 guesses with the bonds half made, and refined the lowest, which it also tried at 24 other places. Another learned potential climbed from 32 copies of the lowest tops. DFT tried 4 of the lowest paths, and a lower one may exist. Moves between sites and conformers are taken to be faster than the step. One calculator jumped between all these structures, which is the likely cause of any warning on its trajectory's energy.", "known_errors": ["Against 15 barriers of small molecules on Ru, Rh, Ir and NiAl, derived from measurements (three are those of functionals that match molecular beams, one of them RPBE), the mean absolute error was 0.41 eV (46% of the mean size) in rev-vdW-DF2, 0.50 (55%) in r²SCAN+rVV10, 0.35 (39%) in optB88-vdW and 0.16 (18%) in RPBE. On average rev-vdW-DF2 put the 7 from the gas 0.56 eV (77%) too low, the 5 splittings on the surface 0.29 eV (31%) too low and the 3 recombinations 0.28 eV (22%) too high. In rev-vdW-DF2, 29 differences between them of over 0.2 eV (0.87 on average) were 58% off, and 86% had the right sign. So rev-vdW-DF2 missed our pass mark (0.2 eV and 25%, with differences under 50% off and 85% right in sign). RPBE met it. Trends between faces are barely tested. No measured case had a halogen, a precursor or a large ligand, or was on Mo or a silicide.", "In all 26 whole reactions that were checked against tabulated enthalpies (of metal halides, carbonyls and RuO₄), all four methods put the way from the gaseous precursor to the film too far uphill, by a mean 1.6 to 1.9 eV a molecule (47% to 57% of the mean size). Their spread doesn't show this error, and how it's shared among the steps is unknown.", "A random 162 steps were searched again on PET-MAD alone, about three times as hard and from another seed. In rev-vdW-DF2 its top was over 0.1 eV lower (about 14% of a typical barrier) in 24, and that much higher in 11. Only 10 of the lower ones were converged saddles that lead to the products, and those were at most 0.5 eV lower.", "As a test of the program alone, VASP made r²SCAN+rVV10 single points on the same structures for 1099 steps of smaller fragments without spin. Its barriers differed from our DFT code's by a mean 0.004 eV (0.6% of their mean size), and by at most 0.03."], "outcome": "The top is a saddle that was converged on DFT's forces, with a negative curvature along its mode. DFT relaxations from its two sides gave the structures before and after it. Those could stop at 0.05 eV/Å, so either may be a shelf and no true minimum.", "top_above_the_reactants_eV": {"rev-vdW-DF2": 0.28, "r²SCAN+rVV10": 0.5, "optB88-vdW": 0.41, "RPBE": 0.67, "range": "0.39 eV, 84% of their mean size (0.22 eV without RPBE)"}, "reaction_energy_eV": {"rev-vdW-DF2": -0.26, "r²SCAN+rVV10": -0.22, "optB88-vdW": -0.19, "RPBE": -0.23, "range": "0.07 eV, 31% of their mean size (0.07 eV without RPBE)", "signs": "agree"}, "rates": {"about": "By transition-state theory, at kT/h over the highest in free energy of the top and the two sides, with no tunnelling, diffusion or count of equivalent paths. Where two fragments meet, a constant is per site, and is to be multiplied by both coverages. The adsorbate's atoms vibrate harmonically on a rigid slab, with imaginary modes and those under 50 cm⁻¹ raised to that, which understates the entropy of what is loosely bound.", "°C": [200, 300, 400], "forward": {"rev-vdW-DF2_zero_point_change_to_the_top_eV": -0.02, "rev-vdW-DF2_prefactor_over_the_top_at_300_°C_per_s": "1.0e+12", "log10_rate_constant_per_s": {"rev-vdW-DF2": [9.2, 9.7, 10.0], "r²SCAN+rVV10": [6.8, 7.7, 8.4], "optB88-vdW": [7.9, 8.6, 9.1], "RPBE": [5.1, 6.3, 7.1], "range": [4.1, 3.4, 2.9], "range_without_RPBE": [2.4, 2.0, 1.6]}}, "backward": {"rev-vdW-DF2_zero_point_change_to_the_top_eV": -0.01, "rev-vdW-DF2_prefactor_over_the_top_at_300_°C_per_s": "2.0e+12", "log10_rate_constant_per_s": {"rev-vdW-DF2": [6.7, 7.7, 8.4], "r²SCAN+rVV10": [4.7, 6.1, 7.0], "optB88-vdW": [6.1, 7.2, 7.9], "RPBE": [2.8, 4.5, 5.7], "range": [3.9, 3.2, 2.7], "range_without_RPBE": [2.0, 1.6, 1.4]}}}, "in_rev-vdW-DF2": {"apart": {"Ta(HI)NI*": "Ta to 1 N and 4 Ta; I to 1 Ta; N to 2 Ta", "TaNI*": "Ta to 2 N and 4 Ta; N to 2 Ta", "HI*": "I to 2 Ta"}, "along_the_path": {"before": {"eV_against_the_top_on_the_structures_mesh": -0.18, "parting_Ta1–I2_Å": 2.83, "bonded": "Ta to 2 N and 4 Ta; I to 1 Ta; I to 2 Ta; N to 2 Ta"}, "top": {"eV_against_the_top_on_the_structures_mesh": 0.0, "parting_Ta1–I2_Å": 3.29, "bonded": "Ta to 2 N and 4 Ta; I to 1 Ta (×2); N to 2 Ta"}, "after": {"eV_against_the_top_on_the_structures_mesh": -0.51, "parting_Ta1–I2_Å": 4.32, "bonded": "Ta to 2 N and 4 Ta; I to 2 Ta; I to 1 Ta; N to 2 Ta"}}, "at_the_top": {"bonds_to_the_slab_Å": {"Ta1–N(s)": [2.03, 2.05], "Ta1–Ta(s)": [2.71, 3.0, 3.19, 3.26], "I2–Ta(s)": [2.92], "I4–Ta(s)": [2.99], "N5–Ta(s)": [2.04, 2.15]}, "own_bonds_Å": {"Ta1–I2": 3.29, "I2–H3": 1.73, "Ta1–I4": 2.83, "Ta1–N5": 2.02}, "bader_charge_e": -0.53, "bader_charges_e": {"Ta1": 1.63, "I2": -0.06, "H3": -0.1, "I4": -0.55, "N5": -1.45}, "work_function_eV": {"clean": 4.28, "with_it": 3.9}, "d_band_centre_of_the_bonded_atoms_when_clean_eV": 0.92, "largest_move_of_a_slab_atom_Å": 0.21, "wavenumbers_cm-1": "52i 28 48 63 84 91 135 148 215 307 323 382 476 655 1541", "structure_Å": "Ta1 0.00 0.00 0.97; I2 1.47 2.80 1.90; H3 0.30 3.68 2.83; I4 2.20 -1.26 2.23; N5 -1.65 1.09 0.55; Ta(s) -1.51 -0.01 -1.28; Ta(s) 0.49 2.59 -0.84; Ta(s) 0.45 -2.64 -0.89; N(s) 0.55 0.53 -0.94; Ta(s) 2.63 -0.06 -0.48; N(s) -1.01 -1.59 0.20; Ta(s) -2.62 2.57 -0.47"}}, "run_times": ["a search for a fragment's poses with the learned potential PET-MAD (101 atoms): 1,087 s on 16 vCPUs (Intel Xeon).", "a search for a step's saddles with the learned potential PET-MAD (101 atoms): 2,509 s on 16 vCPUs (Intel Xeon).", "rev-vdW-DF2 search for a saddle and its ends in our DFT code, with the learned potential PET-MAD choosing the steps, 2 runs (101 atoms): 1,533 to 2,307 s each on 16 vCPUs (AMD EPYC, Intel Xeon).", "rev-vdW-DF2 relaxation of a slab in our DFT code (96 atoms): 72 s on 16 vCPUs (AMD EPYC).", "rev-vdW-DF2 single point on a slab in our DFT code, with a search for lower electronic states, 3 runs (96 to 101 atoms): 88 to 686 s each on 16 vCPUs (AMD EPYC, Intel Xeon).", "r²SCAN+rVV10 single point on a slab in our DFT code, with a search for lower electronic states, 2 runs (96 to 101 atoms): 280 to 380 s each on 16 vCPUs (AMD EPYC, Intel Xeon).", "optB88-vdW single point on a slab in our DFT code, with a search for lower electronic states, 2 runs (96 to 101 atoms): 127 to 227 s each on 16 vCPUs (Intel Xeon).", "RPBE single point on a slab in our DFT code, with a search for lower electronic states, 2 runs (96 to 101 atoms): 103 to 108 s each on 16 vCPUs (AMD EPYC, Intel Xeon).", "searches for saddles and their ends with a learned potential, and not DFT (101 atoms): 35 s on one shared H100.", "rev-vdW-DF2 force constants of an adsorbate by finite differences in our DFT code (101 atoms): 737 s on 16 vCPUs (AMD EPYC)."]}